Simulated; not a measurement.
{"formula": "HfNi5P2", "space_group": "Immm", "property": "plasma frequency and Fermi velocity", "method": {"name": "r²SCAN", "program": "The DFT code and BoltzTraP2 26.3.1", "known_error": "In our tests on 28 metals, its plasma frequencies missed the measured ones by 13% in the median and were mostly too high, most of all in the magnets Fe and FeSn, at 1.7 and 2.6 times the measured."}, "notes": ["BoltzTraP2 interpolated the bands from 998 irreducible k-points. The sums over the Fermi surface are at 300 K, without spin–orbit coupling. The plasma frequency is Drude's, unscreened. All electrons are taken to have one mean free path λ, which isn't calculated. Correlations that make electrons heavier are left out."], "structure": {"cell": {"a": 3.55, "b": 6.376, "c": 8.506}, "sites": [["Hf", "2a", 0, 0, 0], ["Ni", "2d", 0.5, 0, 0.5], ["Ni", "8l", 0, 0.194, 0.3513], ["P", "4j", 0.5, 0, 0.2476]], "relaxed_in": "r²SCAN", "starting_structure": "a calculated one from the Alexandria database"}, "values": {"plasma_frequency_eV": 3.28, "rms_fermi_velocity_1e5_m_per_s": 2.69, "resistivity_times_mean_free_path_1e-16_ohm_m2": 13.3, "lowest_plasma_frequency_eV": 3.02, "highest_plasma_frequency_eV": 3.44, "resistivity_times_mean_free_path_along_best_axis_1e-16_ohm_m2": 12.2, "resistivity_times_mean_free_path_along_worst_axis_1e-16_ohm_m2": 14.2}, "ground_state": {"method": "r²SCAN", "program": "dft", "energy_above_hull_meV_per_atom": 52, "magnetic_order": "none"}, "notes_on_the_results": {"notes": ["The plasma frequency is 3.44 eV along b, 3.36 along c and 3.02 along a, with a root mean square of 3.28. On their own k-mesh, these sums have 0.69 states per eV and atom at the Fermi level.", "The resistivity times λ is 12.2 × 10⁻¹⁶ Ω m² along b, 13.8 along c and 14.2 along a, with a harmonic mean of 13.3."]}, "run_times": {"this_property": ["r²SCAN single point with band energies (8 atoms, 576 k-points, bands at 144 k-points): 12 s on 4 vCPUs (AMD EPYC).", "r²SCAN single point with band energies, 4 runs (8 atoms, 576 k-points): from 11 s (bands at 320 k-points) to 18 s (bands at 998 k-points) on 16 vCPUs, summing to 54 s.", "BoltzTraP2, band interpolation and Boltzmann transport, 3 runs (8 atoms, 6 bands): from 4 s (144 irreducible k-points) to 8 s (998 irreducible k-points) on 4 vCPUs (AMD EPYC), summing to 17 s.", "Together these used 16 vCPU-minutes."]}}